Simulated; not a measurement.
{"formula": "BaSn3Sb2", "space_group": "C2/m", "property": "relaxed structure and formation energy", "method": {"name": "r²SCAN+rVV10", "program": "dft"}, "notes": ["The values with spin–orbit coupling rest on a further run, with no atom moved. All the others leave it out.", "The hull is built from a list of measured and predicted phases of these elements, in the same method. Most of those were relaxed by a learned potential and then loosely by DFT, which in a few left the potential's cell as it was.", "The states at the Fermi level are averaged over about 0.1 eV.", "A label such as Sn1 counts that element's sites, in the structure's order.", "The formation energy is relative to bcc Ba, grey Sn and rhombohedral Sb.", "Our list of phases has no other structure of this formula, so none was compared."], "caution": "Some of these results are doubtful; see the notes after them.", "structure": {"cell": {"a": 19.251, "b": 4.32, "c": 9.641, "beta": 106.97}, "sites": [["Ba", "4i", 0.1191, 0, 0.0776], ["Sn", "4i", 0.0576, 0, 0.4112], ["Sn", "4i", 0.2998, 0, 0.5866], ["Sn", "4i", 0.3623, 0, 0.3212], ["Sb", "4i", 0.2286, 0, 0.8313], ["Sb", "4i", 0.5131, 0, 0.7928]], "relaxed_in": "r²SCAN+rVV10", "before_relaxation": {"source": "a calculated one from the Alexandria database", "space_group": "C2/m", "cell": {"a": 17.092, "b": 4.816, "c": 10.373, "beta": 111.53}, "sites": [["Ba", "4i", 0.1377, 0, 0.061], ["Sn", "4i", 0.0629, 0, 0.3971], ["Sn", "4i", 0.3026, 0, 0.5887], ["Sn", "4i", 0.4046, 0, 0.3539], ["Sb", "4i", 0.2057, 0, 0.7753], ["Sb", "4i", 0.4921, 0, 0.8284]]}}, "values": {"formation_energy_eV_per_atom": -0.375, "energy_above_hull_meV_per_atom": 79, "cohesive_energy_eV_per_atom": 3.41, "band_gap_eV": 0.0, "states_at_fermi_level_per_eV_per_atom": 0.38, "unenhanced_sommerfeld_coefficient_mJ_per_K2_per_mol_of_atoms": 0.89, "density_g_per_cm3": 6.38, "volume_Å3_per_atom": 31.95, "magnetic_order": "none", "formation_energy_with_spin_orbit_eV_per_atom": -0.375, "band_gap_with_spin_orbit_eV": 0.0, "states_at_fermi_level_with_spin_orbit_per_eV_per_atom": 0.37, "dimensions_of_bonding": 3, "is_polar": false, "nearest_neighbours_Å": {"Sn–Sb": 2.9, "Sn–Sn": 3.04, "Ba–Sb": 3.54}, "neighbours": {"Ba": "7 Sb at 3.54 to 3.82 Å and 3 Sn (1 at 3.74 and 2 at 3.82 Å) [3 more Sn at 4.51 to 4.58 Å]", "Sn1": "2 Sb at 2.97 Å, 5 Sn (1 at 3.17, 2 at 3.37 and 2 at 3.49 Å) and 1 Ba at 3.74 Å", "Sn2": "5 Sn (2 at 3.04, 1 at 3.13 and 2 at 3.49 Å), 1 Sb at 3.05 Å and 2 Ba at 3.82 Å", "Sn3": "3 Sb (2 at 2.90 and 1 at 2.92 Å) and 3 Sn (1 at 3.13 and 2 at 3.37 Å)", "Sb1": "3 Sn (2 at 2.90 and 1 at 3.05 Å) and 3 Ba (2 at 3.54 and 1 at 3.61 Å)", "Sb2": "3 Sn (1 at 2.92 and 2 at 2.97 Å) and 4 Ba (2 at 3.62 and 2 at 3.82 Å)"}, "shortest_distances_of_other_pairs_Å": {"Sb–Sb": 3.79}, "lowest_mixture_of_other_formulas": [{"formula": "Sn", "share_of_atoms": 0.417}, {"formula": "Ba2Sn3Sb6", "space_group": "Pnma", "share_of_atoms": 0.306, "formation_energy_eV_per_atom": -0.525, "structure_is_from": "the Materials Project"}, {"formula": "Ba2Sb3", "space_group": "P2_1/c", "share_of_atoms": 0.278, "formation_energy_eV_per_atom": -1.057, "structure_is_from": "the Materials Project"}], "energy_above_that_mixture_meV_per_atom": 79}, "notes_on_the_results": {"notes": ["DFT reaches this structure both by itself and after a learned potential has taken the relaxation's first steps. No distortion of lower symmetry was looked for, except any that an order of spins or orbitals brings, so the crystal may be unstable against one.", "The crystal's relaxation moved far from the starting structure.", "No lower state came from starting with parallel or opposed spins."], "on_the_method": {"known_error": "On compounds with a large volume per atom in our tests, it missed measured formation enthalpies by 0.06 eV per atom and volumes by 1.7% on average. Its competing phases and elements may have used any of our builds. Put on one zero, their energies agreed within 0.13 meV per atom in nine of ten, but about one magnetic run in fifty ended in another state."}}, "run_times": {"relaxation_and_ground_state": ["The learned potential PET-MAD, first guess at the structure, which DFT may not use (12 atoms): 16 s on 4 vCPUs (AMD EPYC).", "r²SCAN+rVV10 single point, 2 runs (12 atoms, spin-polarised): 16 s (24 k-points) and 16 s (30 k-points) on 4 vCPUs (AMD EPYC).", "r²SCAN+rVV10 single point, 10 runs: from 5 s (12 atoms, 96 k-points, light settings) to 42 s (24 atoms, 60 k-points, spin-polarised, light settings) on 16 vCPUs, summing to 2.7 min.", "r²SCAN+rVV10 relaxation, 4 runs (12 atoms): from 12 s (48 k-points, 9 steps) to 34 s (108 k-points, 16 steps) on 16 vCPUs, summing to 88 s.", "r²SCAN+rVV10 single point with band energies (12 atoms, 108 k-points, bands at 178 k-points): 13 s on 16 vCPUs (AMD EPYC).", "r²SCAN+rVV10 single point with density of states (12 atoms, 60 k-points, 480-point k-mesh for the density of states): 19 s on 16 vCPUs (AMD EPYC).", "r²SCAN+rVV10+SOC single point with density of states (12 atoms, 60 k-points, 480-point k-mesh for the density of states): 47 s on 16 vCPUs (AMD EPYC).", "Together these used 91 vCPU-minutes."]}}